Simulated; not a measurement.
{"formula": "Cu2CdGeTe3S", "space_group": "Cm", "property": "point defect", "of": {"defect": "Cd vacancy"}, "method": {"name": "HSE06 supercell at one k-point, with the atoms held where r²SCAN+rVV10 left them after a search in PBEsol, and corrected for its size", "program": "VASP 6.6.1, with our DFT code for the band gap and the permittivities, and pydefect 0.10.1 for the correction", "known_error": "This sort of defect wasn't checked systematically, but donors' levels deeper than 0.1 eV were 0.3 eV from measured ones on average, and anion vacancies' 0.5 eV."}, "notes": ["At a charge of 0 or above, the vacancy's holes can bond the anions around it in many ways. So further starting structures brought those anions together, or moved one towards the empty site. The most promising new structures, if any, were also relaxed in r²SCAN+rVV10, and count where it finds them clearly lower. A still lower one isn't ruled out.", "A shallow level's depth isn't the hybrid's own, since the model takes its mass and permittivity from the study in r²SCAN.", "The remaining notes are on the crystal's structure and ground state.", "The ground state's two gaps alone don't show whether spin–orbit coupling has inverted the bands.", "r²SCAN+rVV10 puts Cu's and Ag's filled d levels too high, so such a compound's gap is typically 0.6 to 1.1 eV too narrow, and can close."], "caution": "Some of these results are doubtful; see the notes after them.", "structure": {"cell": {"a": 8.445, "b": 8.477, "c": 7.086, "beta": 125.56}, "sites": [["Cu", "4b", 0, 0.2242, 0], ["Cd", "2a", 0.4713, 0, 0.4572], ["Ge", "2a", 0.0076, 0, 0.4664], ["Te", "2a", 0.6253, 0, 0.1921], ["Te", "4b", 0.1309, 0.2377, 0.7524], ["S", "2a", 0.0962, 0, 0.2144]], "relaxed_in": "r²SCAN+rVV10", "starting_structure": "a calculated one from the Open Quantum Materials Database"}, "values": {"host_band_gap_eV": 0.76, "stable_charges": [0, -1, -2], "transition_levels": [{"charges": "0/-1", "above_valence_band_eV": 0.03, "below_conduction_band_eV": 0.73, "kind": "shallow acceptor"}, {"charges": "-1/-2", "above_valence_band_eV": 0.11, "below_conduction_band_eV": 0.65, "kind": "shallow acceptor"}]}, "ground_state": {"method": "r²SCAN+rVV10", "program": "our DFT code", "energy_above_hull_meV_per_atom": 34, "magnetic_order": "none"}, "notes_on_the_results": {"notes": ["Charges from +2 to −2 were calculated, in a supercell of 48 atoms whose images lie 11.0 Å apart. There, at one mean-value k-point, away from Γ, VASP relaxed 15 defect structures with PBEsol, and then, with r²SCAN+rVV10, the best at each charge that the defect held. A relaxation stops, often at its first step in the second functional, once it is predicted to gain under 4 meV more in the first or 8 meV in the second, and that gain is counted. One that runs out of steps may have up to 50 meV left. The size correction (after Kumagai and Oba) uses a static permittivity of 12.4 to 13.9 by axis, from our DFT code's perturbation theory with r²SCAN. That functional gives this crystal a direct gap of only 0.28 eV, so the permittivity is a rough one, from a coarse k-mesh that avoids the points of high symmetry.", "VASP then ran HSE06 on two of the defect's structures and on the perfect cell, with the atoms held. Those are the states that were stable in r²SCAN or might become so, and the hybrid hasn't tested any other charge. The valence-band top is the perfect cell's highest level, moved by r²SCAN's step from its k-point to the true top, and the gap of 0.8 eV is HSE06's by our DFT code. These values leave out spin–orbit coupling, which narrows the ground state's gap by 0.08 eV.", "As the Fermi level rises through the gap, the defect's charge goes from 0 to −1, then −2. (0/−1) is shallow: no deeper state of its hole was found, and a hydrogen-like model with a calculated band mass of 0.34 free-electron masses binds it by roughly 0.026 eV. (−1/−2) is shallow: no deeper state of its hole was found, and a hydrogen-like model with a calculated band mass of 0.34 free-electron masses binds it by roughly 0.11 eV. No positive state was found to be stable in the gap.", "Counting from the valence-band top, the study from r²SCAN+rVV10's energies, in the same gap, has (0/−1) shallow, about 0.026 eV from the valence-band top by a hydrogen-like model; (−1/−2) shallow, about 0.11 eV from the valence-band top by a hydrogen-like model.", "At a charge of −2, its nearest S (at first 2.58 Å away) moves about 0.05 Å inwards, and its 3 nearest Te (at first 2.80 to 2.84 Å away) move about 0.3 Å inwards.", "In HSE06 some of the charge is in a band at a charge of −1, so that state is left out.", "These further numbers aren't settled. A state at a charge of −1 isn't counted, since some of the charge is in a band. If it is counted, then by HSE06's own states, at −1 and −2, (−1/−2) lies 0.31 eV above the valence-band top. The energy of so spread a hole depends on the cell. At its one k-point, the perfect crystal's highest filled level lies 0.20 eV below the valence-band top, and the hole gains up to 0.11 eV by exchange with itself."]}, "run_times": {"this_property": ["Our DFT code, r²SCAN single point, 2 runs (8 atoms): 8 s (48 k-points) and 20 s (200 k-points) on 4 vCPUs (AMD EPYC).", "Our DFT code, r²SCAN single point with band energies (8 atoms, 120 k-points, bands at 172 k-points): 15 s on 16 vCPUs (AMD EPYC).", "Our DFT code, r²SCAN single point with band energies, 2 runs (8 atoms): 13 s (120 k-points, bands at 10 k-points) and 16 s (100 k-points, bands at 4 k-points) on 4 vCPUs.", "Our DFT code, HSE06 single point with band energies, 2 runs (8 atoms, 75 k-points): 62 s (bands at 3 k-points) and 2.4 min (bands at 5 k-points) on 16 vCPUs.", "Our DFT code, HSE06 single point (8 atoms, 75 k-points): 70 s on 16 vCPUs (AMD EPYC).", "Our DFT code, r²SCAN DFPT permittivity and Born charges with their ground state (8 atoms, 45 k-points): 10 min on 4 vCPUs (Intel Xeon 6975P-C).", "Our DFT code, r²SCAN DFPT Γ-point phonons with their ground state (8 atoms, 45 k-points): 47 min on 4 vCPUs (Intel Xeon 6975P-C).", "pydefect, finite-size charge corrections, 9 runs: 2 to 3 s each on 4 vCPUs, summing to 19 s.", "Its runs, timed or not, include those on the perfect crystal, and the semilocal search for the defect's structures."]}}